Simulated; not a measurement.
{"formula": "Eu2ZnCoO2S2", "space_group": "P3m1", "property": "band gap", "method": {"name": "HSE06, without phonons or spin–orbit coupling", "program": "our DFT code", "known_error": "In our tests on three rock-salt chalcogenides of divalent europium, HSE06's gap was 1 to 1.5 eV narrower than the measured one, and we have no test on its other compounds."}, "notes": ["With divalent europium this gap depends on the code: VASP's is usually about 0.3 eV narrower than our DFT code's.", "HSE06 can hold up moments and open a false gap in a compound that is really a metal, as many with one d electron or a mixed valence are.", "HSE06 with spin–orbit coupling isn't set up here for magnets.", "The remaining notes are on the crystal's structure and ground state.", "r²SCAN can make the volume of a compound of divalent Eu 5% too small.", "r²SCAN can give a metal moments that are too large, or that the real one lacks, and can choose the wrong order.", "r²SCAN puts the magnetic metals Cr, Fe and Co too low in energy beside many of their compounds, so this crystal's energy above the hull may be too high."], "caution": "The crystal's structure or ground state is in some doubt; see the notes after the results.", "structure": {"cell": {"a": 3.856, "c": 11.041}, "sites": [["Eu", "1a", 0, 0, 0], ["Eu", "1b", "1/3", "2/3", 0.4689], ["Zn", "1c", "2/3", "1/3", 0.7186], ["Co", "1c", "2/3", "1/3", 0.2233], ["O", "1c", "2/3", "1/3", 0.0509], ["O", "1c", "2/3", "1/3", 0.5467], ["S", "1a", 0, 0, 0.2879], ["S", "1b", "1/3", "2/3", 0.796]], "relaxed_in": "r²SCAN", "starting_structure": "a calculated one from the Open Quantum Materials Database"}, "values": {"band_gap_eV": 0.75, "gap_type": "direct", "valence_top_at": "H", "conduction_bottom_at": "H", "least_direct_gap_eV": 0.75, "band_gap_with_spin_orbit_eV": null}, "ground_state": {"method": "r²SCAN", "program": "our DFT code", "energy_above_hull_meV_per_atom": 16, "band_gap_eV": 0.0, "magnetic_order": "ferrimagnetic", "kind_of_order_is_decided_in_this_method": false}, "notes_on_the_results": {"notes": ["Both edges belong to the majority spin.", "The valence bands are as high at K, to within 0.01 eV.", "The structure was relaxed as a metal's, since r²SCAN leaves it no gap.", "The remaining notes are on the crystal's structure and ground state.", "The magnetic order is undecided, since the lowest states are too close to rank with confidence.", "r²SCAN puts europium's filled 4f states too high, which often closes a gap, and then makes its magnetic order unreliable. In that functional the crystal's electrons nearly fill whole bands, so the real one may well be a semiconductor."]}, "run_times": {"this_property": ["Our DFT code, HSE06 single point with band energies, 3 runs (8 atoms, 144 k-points, spin-polarised): from 4.5 min to 6.7 min (both of those: bands at 9 k-points) on 16 vCPUs, summing to 17 min.", "Our DFT code, PBEsol+U single point (8 atoms, 36 k-points, spin-polarised): 19 s on 4 vCPUs (Intel Xeon).", "Our DFT code, PBEsol+U search for the lowest filling of the orbitals (8 atoms, 36 k-points, spin-polarised, light settings): 33 s on 4 vCPUs (Intel Xeon).", "Our DFT code, PBEsol+U single point (8 atoms, 36 k-points, spin-polarised): 13 s on 4 vCPUs (Intel Xeon).", "Together these used 4.6 vCPU-hours."]}}